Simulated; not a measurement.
{"formula": "ScRhCuGa", "space_group": "F-43m", "property": "optical response and colour of a metal", "method": {"name": "r²SCAN", "program": "dft", "known_error": "In our tests on 21 metals, its reflectance near 633 nm missed the measured one by 4 percentage points in the median, but by 19 to 28 in copper, TiN and AuAl₂, and in an earlier test by 38 in VN."}, "notes": ["The spectrum is that of independent particles, without local fields or spin–orbit coupling. The free electrons' damping isn't calculated, but taken as 0.1 eV. The transitions between bands are smeared by 0.1 eV, and their lifetimes, which would smooth peaks and dips, are left out.", "A reflectance is a flat surface's at normal incidence, and the colour is that of its mirror reflection in daylight. They and ε are means over polarisations. The film is free-standing and has that mean ε, and the sunlight is AM1.5G. The sphere is far smaller than the wavelength, and a value for a range is a mean over photon energy. The dip is the lowest clear local minimum from 390 to 750 nm, and its place is only rough.", "r²SCAN puts the filled d bands of Cu too high, so any transitions from them begin too low, in a true metal by some tenths of an eV.", "The lowest plasmon is taken as the first energy at which ε₁ rises through zero with an ε₂ under 2, or under 5 if that zero is sharp. The strongest peak of energy loss can lie far higher. Over 8 eV ε₁ often grazes zero, so the plasmon can be many eV wide, and another zero could have counted. Its energy hasn't been tested against measurement."], "structure": {"cell": {"a": 6.189}, "sites": [["Sc", "4a", 0, 0, 0], ["Rh", "4c", 0.25, 0.25, 0.25], ["Cu", "4d", 0.75, 0.75, 0.75], ["Ga", "4b", 0.5, 0.5, 0.5]], "relaxed_in": "r²SCAN", "starting_structure": "a calculated one from the Open Quantum Materials Database"}, "values": {"unscreened_plasma_energy_of_free_electrons_eV": 5.55, "lowest_plasmon_eV": 14.18, "interband_onset_eV": null, "reflectance_percent": {"450 nm": 40, "550 nm": 39, "633 nm": 50, "650 nm": 51}, "permittivity_at_633_nm": {"ε1": -2.5, "ε2": 12}, "dip_in_reflectance": {"wavelength_nm": 480, "reflectance_percent": 36}, "interband_ε2": {"0.5 eV": 65, "0.75 eV": 51, "1 eV": 14, "1.25 eV": 6.5, "1.5 eV": 16, "2 eV": 11, "3 eV": 15, "5 eV": 12}, "plasmonic_quality_−ε1/ε2_at_633_nm": 0.21, "colour_CIELAB": {"L*": 70, "a*": 8, "b*": 1, "C*": 9}, "sunlight_absorbed_by_an_opaque_piece_percent": 42, "daylight_through_a_10_nm_film_percent": 40, "absorption_of_a_small_sphere_in_water_um2_per_um3": {"400 to 700 nm": 17, "700 to 1350 nm": 7.8}, "mean_interband_ε2_from_800_to_2500_nm": 27}, "ground_state": {"method": "r²SCAN", "program": "dft", "energy_above_hull_meV_per_atom": 107, "magnetic_order": "none"}, "notes_on_the_results": {"notes": ["The mean ε₁ first rises through zero at 2.13 eV, but with an ε₂ of 10 that is too damped to count as a plasmon. The lowest zero that is sharp, or has little loss, is the plasmon at 14.18 eV.", "Up to 8 eV, the mean ε₂ of the transitions between bands has local peaks of 66 at 0.5 eV, 16 at 1.6 eV, 15 at 3.1 eV and 13 at 4.9 eV. It is already over 1 at 0.3 eV, the lowest energy that is looked at, so no onset is given. A clear window, in which it stays under 1 just above the plasmon, is looked for only where the plasmon lies under 5 eV.", "Between 0.5 and 5 eV, a small sphere of it in water absorbs with its most prominent peak at 3.48 eV, where its cross-section for each volume is 32 μm² per μm³ and ε is 0.21 + 10i. By 5 eV that cross-section has risen further, to 44. The sphere's plasmon needs ε₁ near −3.5 and a small ε₂."]}, "run_times": {"this_property": ["r²SCAN single point with independent-particle optics (4 atoms, 1,024 k-points, 60 bands, k·p interpolation between the k-points): 35 s on 4 vCPUs (Intel Xeon)."]}}